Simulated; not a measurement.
{"formula": "Cu2BeSiTe4", "space_group": "I-42m", "property": "point defect", "of": {"defect": "Te vacancy"}, "method": {"name": "r²SCAN+rVV10 supercell at one k-point, searched from several starting structures in PBEsol, corrected for its size, and set against HSE06's band edges", "program": "VASP 6.6.1, with our DFT code for the band edges and the permittivity, and pydefect 0.10.1 for the correction", "known_error": "Seven anion vacancies' levels were 0.6 eV from measured ones on average; formation energies were 0.5 eV off for Schottky and Frenkel pairs, nearly all in halides, and a like calculation of neutral oxygen vacancies was 0.8 eV off."}, "notes": ["Charges from +2 to −4 were calculated, in a supercell of 48 atoms whose images lie 10.9 Å apart. There, at one mean-value k-point, away from Γ, VASP relaxed 21 defect structures with PBEsol, and then, with r²SCAN+rVV10, the best at each charge that the defect held. A relaxation stops, often at its first step in the second functional, once it is predicted to gain under 4 meV more in the first or 8 meV in the second, and that gain is counted. One that runs out of steps may have up to 50 meV left. The size correction (after Kumagai and Oba) uses a static permittivity of 11.9 to 12.0 by axis.", "The remaining notes are on the crystal's structure and ground state.", "The ground state's two gaps alone don't show whether spin–orbit coupling has inverted the bands.", "r²SCAN+rVV10 puts Cu's and Ag's filled d levels too high, so such a compound's gap is typically 0.6 to 1.1 eV too narrow, and can close.", "With spin–orbit coupling a gap in r²SCAN+rVV10 is usually too narrow, unless the bands are inverted, so it needn't be nearer the real one than the gap without."], "caution": "Some of these results are doubtful; see the notes after them.", "structure": {"cell": {"a": 5.786, "c": 11.838}, "sites": [["Cu", "4d", 0, 0.5, 0.25], ["Be", "2a", 0, 0, 0], ["Si", "2b", 0, 0, 0.5], ["Te", "8i", 0.244, 0.244, 0.1245]], "relaxed_in": "r²SCAN+rVV10", "starting_structure": "a calculated one, made by putting other elements into a structure from the Materials Project or the Crystallography Open Database and relaxing it with the learned potential PET-OMat"}, "values": {"host_band_gap_eV": 0.82, "stable_charges": null, "transition_levels": [{"charges": "0/-1", "above_valence_band_eV": null, "below_conduction_band_eV": null}, {"charges": "-1/-2", "above_valence_band_eV": null, "below_conduction_band_eV": null}], "formation_energy_with_fermi_level_at_valence_band_top_eV": {"0": 2.3, "-1": null, "-2": 3.52, "-3": 5.17}, "formation_energy_with_fermi_level_in_mid_gap_eV": null, "growth_for_these_energies": {"favours_the_defect": "most", "chemical_potentials_from_elements_at_0_K_eV": {"Te": -0.15}, "in_equilibrium_with": ["the phases into which the crystal would decompose, in its place", "solid Cu₄Si from our own calculations", "solid Si₂Te₃ from our own calculations", "solid Cu₃SiTe₄ from Alexandria"]}, "unpaired_electrons": {"0": 0, "-1": 1, "-2": 0}}, "ground_state": {"method": "r²SCAN+rVV10", "program": "our DFT code", "energy_above_hull_meV_per_atom": 33, "magnetic_order": "none"}, "notes_on_the_results": {"notes": ["Aligned by the mean electrostatic potential, HSE06's valence-band top lies 0.42 eV below r²SCAN+rVV10's, and its conduction-band bottom 0.08 eV above r²SCAN+rVV10's, whose gap is 0.31 eV with the supercell's settings. These values leave out spin–orbit coupling, which narrows the ground state's gap by 0.16 eV. Unless it is said below, a deep level stays put while those edges move, so its depth changes by that edge's shift.", "At a charge of 0, one Cu atom nearby moves 3.3 Å, into the empty site, and then has 1 Si at 2.37 Å, 1 Be at 2.38 Å, 2 Cu at 2.43 to 2.77 Å and 2 Te at 2.62 to 2.75 Å, while one other Cu atom moves 3.2 Å. At a charge of −2, one Cu atom nearby moves 2.1 Å towards the site, and then has 1 Cu at 2.31 Å, 1 Be at 2.32 Å, 1 Si at 2.48 Å and 1 Te at 2.65 Å, while one other Cu atom moves 2.1 Å towards the site.", "These energies put the crystal 33 meV per atom above its competing phases of other formulas, so it is taken as level with them, which narrows the chemical potentials' range or fixes them.", "The following capture's numbers are only for information, and aren't settled, since the energy of one of its two charges isn't. At a charge of −2 the defect can capture a hole from the valence-band top, which frees 0.48 eV. Its luminescence isn't settled, since with the atoms held the charge of −1 came out below its relaxed state, so these numbers are only for information. The relaxation is −0.12 eV within the cell, and −0.11 eV with the correction for its size, which would put the emission's peak at 0.59 eV. This capture is at the level (−1/−2), 0.48 eV above the valence-band top and 0.34 eV below the conduction-band bottom. That isn't among the levels above, since the state at a charge of −1 misses being stable by 0.14 eV where it comes nearest. In that state, with one unpaired electron and 58% of the atoms' spin on one Si, one Be, two Cu and three Te, one Cu atom nearby moves 3.1 Å, into the empty site, and then has 1 Be at 2.33 Å, 1 Si at 2.39 Å, 2 Cu at 2.43 to 2.89 Å and 2 Te at 2.70 to 2.80 Å, while one other Cu atom moves 3.0 Å.", "At a charge of −1 the search missed a lower structure, that of the next charge, so its energy and levels aren't settled. That charge may be the lowest in mid-gap, so the energy there isn't settled.", "These numbers aren't settled, and are only for information. The charges that came out stable are 0 and −2. With the Fermi level at the valence-band top, the formation energy came out at 3.05 eV at a charge of −1. Counted from the valence-band top, the runs put the level (0/−2) at 0.61 eV. In mid-gap the formation energy came out at 2.30 eV.", "With the Fermi level at the valence-band top, the formation energy is 6.75 eV at a charge of −4. By these runs that charge is never stable, and in a larger cell the defect may not keep it.", "At a charge of −3, where it isn't stable, the last carriers may be the band's own, which only so small a cell holds near the defect. The size correction reaches 1.9 eV, so the energy at a charge of −3 is less sure. At a charge of 0 it has in effect become Cu on Te's site beside a vacancy of Cu. No barrier to that change was calculated, so a plain vacancy may persist, with other levels. Only the nearest neighbours are listed, so longer bonds may be left out."]}, "run_times": {"this_property": ["Our DFT code, r²SCAN single point, 2 runs (8 atoms): 6 s (75 k-points) and 17 s (200 k-points) on 4 vCPUs.", "Our DFT code, r²SCAN single point with band energies, 3 runs (8 atoms): from 8 s (5×5×5 k-mesh, bands at 4 k-points) to 18 s (147 k-points, bands at 71 k-points) on 4 vCPUs, summing to 35 s.", "Our DFT code, HSE06 single point with band energies (8 atoms, 75 k-points, bands at 3 k-points): 89 s on 16 vCPUs (AMD EPYC).", "Our DFT code, HSE06 single point (8 atoms, 75 k-points): 22 s on 16 vCPUs (AMD EPYC).", "Our DFT code, r²SCAN DFPT Γ-point phonons, permittivity and Born charges with their ground state (8 atoms, 200 k-points, further k-points of its own for the field's response): 2.7 min on 4 vCPUs (AMD EPYC 9R45).", "pydefect, finite-size charge corrections, 23 runs: 1 to 3 s each on 4 vCPUs (AMD EPYC), summing to 52 s.", "Its runs, timed or not, include those on the perfect crystal, and any on an element, but not those behind its hull of competing phases."]}}